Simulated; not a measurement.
{"formula": "Ba2PtNpO6", "space_group": "C2/m", "property": "relaxed structure and formation energy", "method": {"name": "r²SCAN+U (U = 1 eV on Np)", "program": "dft", "known_error": "On 18 oxides and halides of Np and Pu in our tests, each left out of the fit of its elements' energies, it missed measured formation enthalpies by 0.04 eV per atom on average, but, partly against estimated enthalpies, it put some halides 0.05 to 0.27 too low."}, "notes": ["A learned potential took the relaxation's first steps, and DFT finished it. No distortion of lower symmetry was looked for, except any that an order of spins or orbitals brings, so the crystal may be unstable against one.", "The values with spin–orbit coupling rest on a further run, with no atom moved and the spins started along c. All the others leave it out.", "The hull is built from a list of measured and predicted phases of these elements, in the same method. Most of those were relaxed by a learned potential and then loosely by DFT, which in a few left the potential's cell as it was.", "The energies of the metals with a U, and of O₂, F₂ and Cl₂, each have a shift that is fitted to measured formation enthalpies.", "A label such as O1 counts that element's sites, in the structure's order.", "The formation energy is relative to bcc Ba, fcc Pt, Np's fitted energy and O₂'s fitted energy.", "Our list of phases has no other structure of this formula, so none was compared.", "The moments on neptunium are the spins alone, without the orbital moment, which opposes the spin and is usually as large or larger. The real moments on neptunium, and their order, may be quite different, or they may vanish.", "Neptunium has no stable isotope, so this crystal is radioactive.", "Its gap is called direct or indirect in the zone of the magnetic cell, which is twice as large as the crystal's primitive cell and folds its bands.", "The formation energy isn't corrected for spin–orbit coupling.", "In our tests on NpO₂ and PuO₂, the gap in r²SCAN+U was 0.9 to 1.4 eV too narrow (against the measured gaps in McCleskey et al., J. Appl. Phys. 113, 013515, 2013).", "r²SCAN+U can choose the wrong magnetic order, or give one to a crystal that really has none."], "caution": "Some of these results are doubtful; see the notes after them.", "structure": {"cell": {"a": 11.35, "b": 5.741, "c": 5.446, "beta": 113.21}, "sites": [["Ba", "4i", 0.2341, 0, 0.7164], ["Pt", "2a", 0, 0, 0], ["Np", "2d", 0, 0.5, 0.5], ["O", "4i", 0.3204, 0, 0.2446], ["O", "8j", 0.0595, 0.2406, 0.2923]], "relaxed_in": "r²SCAN+U (U = 1 eV on Np)", "before_relaxation": {"source": "a calculated one from the Alexandria database", "space_group": "C2/m", "cell": {"a": 11.503, "b": 5.78, "c": 5.536, "beta": 113.95}, "sites": [["Ba", "4i", 0.2361, 0, 0.7183], ["Pt", "2a", 0, 0, 0], ["Np", "2d", 0, 0.5, 0.5], ["O", "4i", 0.3192, 0, 0.2428], ["O", "8j", 0.0565, 0.2409, 0.2924]]}}, "values": {"formation_energy_eV_per_atom": -2.679, "energy_above_hull_meV_per_atom": 38, "band_gap_eV": 1.03, "gap_is_direct": false, "least_direct_gap_eV": 1.18, "density_g_per_cm3": 8.17, "volume_Å3_per_atom": 16.31, "magnetic_order": "antiferromagnetic", "kind_of_order_is_decided_in_this_method": false, "net_moment_μB_per_formula_unit": 0.0, "band_gap_with_spin_orbit_eV": 0.99, "dimensions_of_bonding": 3, "is_polar": false, "nearest_neighbours_Å": {"Np–O": 1.96, "Pt–O": 2.01, "Ba–O": 2.65}, "neighbours": {"Ba": "8 O at 2.65 to 3.09 Å [2 more O at 3.59 Å]", "Pt": "4 O at 2.01 Å [PtO₄ square, angles 87 to 93°]", "Np": "6 O (2 at 1.96 and 4 at 2.13 Å) [NpO₆ octahedron, angles 85 to 95°]", "O1": "1 Np at 1.96 Å and 4 Ba (1 at 2.65, 2 at 2.96 and 1 at 3.09 Å)", "O2": "1 Pt at 2.01 Å, 1 Np at 2.13 Å and 2 Ba at 2.75 and 2.79 Å"}, "shortest_distances_of_other_pairs_Å": {"Ba–Pt": 3.56, "Ba–Np": 3.65, "Ba–Ba": 3.82, "Pt–Np": 3.96}, "lowest_mixture_of_other_formulas": [{"formula": "Ba2NpO5", "space_group": "C2/c", "share_of_atoms": 0.533, "formation_energy_eV_per_atom": -3.226, "structure_is_from": "Alexandria"}, {"formula": "BaPt2O4", "space_group": "P-1", "share_of_atoms": 0.233, "formation_energy_eV_per_atom": -1.505, "structure_is_from": "our own calculations"}, {"formula": "BaNpO4", "space_group": "Pbcm", "share_of_atoms": 0.2, "formation_energy_eV_per_atom": -3.227, "structure_is_from": "the Materials Project"}, {"formula": "Pt", "share_of_atoms": 0.033}], "energy_above_that_mixture_meV_per_atom": 38}, "notes_on_the_results": {"notes": ["Through its 8 O, Ba shares faces with 2 Ba and 1 Np, edges with 2 Ba, 1 Pt and 2 Np, and corners with 4 Ba, 2 Pt and 1 Np. Through its 4 O, Pt shares edges with 2 Ba, and corners with 4 Ba and 4 Np. Through its 6 O, Np shares faces with 2 Ba, edges with 4 Ba, and corners with 2 Ba and 4 Pt.", "The magnetic order is undecided, since the lowest states are too close to rank with confidence.", "The gap depends on the order: in r²SCAN+U and on the same k-points, another state, with a net moment of 1.0 μB per formula unit, has a gap that is 0.14 eV narrower.", "Occupations of the f shells' natural orbitals, out of 1 for each spin, with U = 1 eV on Np: Np, majority 1.00, 0.47, 0.33, 0.32, 0.16, 0.15, 0.10 and minority 0.36, 0.22 × 2, 0.15, 0.14, 0.10, 0.00. These 5f orbitals are found without spin–orbit coupling, which would mix them, so the real states are combinations of them.", "The electrons with a U may settle in several states, and this is the lowest that a search found in this cell."]}, "run_times": {"relaxation_and_ground_state": ["The learned potential PET-OMat, first guess at the structure, which DFT may not use (10 atoms): 10 s on 4 vCPUs (AMD EPYC).", "r²SCAN+U single point, 8 runs: from 19 s (10 atoms, 60 k-points, spin-polarised) to 63 s (20 atoms, 18 k-points, spin-polarised, light settings) on 4 vCPUs, summing to 4.0 min.", "r²SCAN+U single point, 9 runs (spin-polarised): from 8 s (20 atoms, 64 k-points, light settings) to 92 s (20 atoms, 128 k-points) on 16 vCPUs, summing to 5.3 min.", "r²SCAN+U search for the lowest filling of the orbitals, 2 runs (spin-polarised, light settings): 30 s (20 atoms, 8 k-points) and 1.7 min (10 atoms, 16 k-points) on 4 vCPUs (Intel Xeon).", "r²SCAN+U relaxation (10 atoms, 120 k-points, spin-polarised, 10 steps): 43 s on 16 vCPUs (AMD EPYC).", "r²SCAN+U single point with band energies, 3 runs (20 atoms, spin-polarised): from 44 s (3×3×3 k-mesh, bands at 12 k-points) to 3.2 min (128 k-points, bands at 131 k-points) on 16 vCPUs (Intel Xeon), summing to 6.2 min.", "r²SCAN+U+SOC single point with band energies (20 atoms, 3×3×3 k-mesh, bands at 12 k-points): 3.5 min on 16 vCPUs (Intel Xeon).", "Together these used 4.6 vCPU-hours."]}}